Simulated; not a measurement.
{"property": "XPS core-level shifts at a defect", "host": "wurtzite GaN", "formula": "GaN", "space_group": "P6_3mc", "defect": "an interstitial Ir", "symbol": "Ir_i(-1)", "charge": -1, "series": ["Core-level shifts of Ir in wurtzite GaN", "Core-level shifts of the host's atoms around an interstitial guest in wurtzite GaN"], "method": "Every value is calculated by DFT, and not measured, in the plane-wave PAW program VASP 6.6.1. The cell has 156 sites, on a lattice from r²SCAN in our DFT code, with one mean-value k-point, a cutoff of 410 eV, a finer grid for the density than usual and the PAW files Ga_d_GW, Ir and N. The start is the lowest state of this charge in an earlier search of many sites, shapes and spins, in r²SCAN and HSE06. Its relaxation is in the meta-GGA r²SCAN, as a closed shell. That state's bonds, charges and core levels are used to choose at most three atoms, within 5.5 Å of the defect. On that structure, r²SCAN, the screened hybrid HSE06 and the GGA PBEsol give each one's binding energy as the difference of two total energies (ΔSCF), without and with a whole core hole. Its electron leaves the cell, the valence electrons relax, and the atoms and the other core electrons are held. The hole has no spin, and there is no spin–orbit coupling. Such an energy holds a constant of the PAW file, so only its shift is given, from a reference in the same supercell. Our own code aligns each cell with the perfect one by its far atoms' core levels, and takes out the potential of a charged defect's images, as Kumagai and Oba's point charges (Phys. Rev. B 89, 195205) in the crystal's calculated static permittivity. Bader charges are from critic2, with the smooth valence density summed in the whole density's basins, so they can differ from all-electron ones. The warm-ups start from neutral atoms' density, which in a charged cell draws a harmless warning from VASP's mixer (BRMIX).", "definitions": "A positive shift is to a higher binding energy. It's that between two peaks of one sample, with one Fermi level, in the limit of few defects. A defect that moves the Fermi level also moves all the peaks together, which isn't counted. A charged defect's own potential is counted, with no screening by free carriers or by a nearby defect of the other sign. The initial-state part is from the Kohn–Sham core level in the ground state, and the screening part is the rest, which is negative where the electrons screen the hole better than at the reference. The final state is the one that an SCF with a closed shell reached, and there are no satellites, widths or intensities. Few atoms lie beside a dilute defect, so a shift doesn't show that its peak could be seen. A small v is a vacancy.", "lab_check": "This method missed its lab check, whose mark was a mean miss of 25%. On 36 shifts of a host's atom with one or two known bonds changed, r²SCAN's mean miss was 0.63 eV, or 56% of the measured shifts' mean size (59% in HSE06 and 52% in PBEsol). Of the 34 that were measured at 0.3 eV or more, it gave 33 the right sign and 1 almost no shift, but it gave the smaller shift of Si–H in silicon the wrong sign. All are lines of O, C, Si, Ge or As, so no metal's line was checked, and none was measured at a lone defect in a bulk crystal. They are of the same bond at a surface, at an interface or in a film, where its strain, screening and charge differ. Our shift was too large in 13 of the 14 where our defect was charged (mostly O–H), and too small in 15 of the 22 where it was neutral. On 6 shifts between two forms of a guest, mostly in heavily doped or implanted samples, r²SCAN's mean miss was 2.55 eV (89%), with every sign right. Most of that miss is from two shifts in SiO₂ between forms of opposite charge, which it made about 2.5 times too large.", "known_error": "In our tests in r²SCAN, a cell about twice as large moved 35 shifts at 16 charged defects by a mean 0.02 eV (1.5% of their mean size) and at most 0.08, and 12 shifts at 6 neutral ones by a mean 0.04 eV (6%) and at most 0.15, at a deep defect in silicon. A cutoff of 600 eV with harder PAW files for the light elements moved 20 shifts by a mean 0.01 eV (0.7%). Like atoms' core levels in the perfect cells differ by up to 0.04 eV, and mostly by under 0.01, so a shift of under 0.1 eV means little. Searching 47 defects again, with three times the random moves, found a state that was over 0.1 eV lower at 5 of their 154 stable charges (3%), all in oxides.", "notes": ["Ir's PAW file holds its 5s and 5p shells frozen. It wasn't tested, but in our tests on gas molecules such files made W's and Pt's 4f shifts 31 and 4% larger than all-electron ΔSCF's in PySCF."], "lines": [{"line": "Ir 4f", "atom": "Ir1", "which": "the defect's own Ir", "neighbours_in_r²SCAN": "3 N at 2.10 to 2.49 Å and 5 Ga at 2.19 to 2.54 Å", "Bader_charge_in_r²SCAN_e": -0.48, "against": "the line of Ir_i(+1) in the same crystal", "shift_eV": {"r²SCAN": -2.88, "HSE06": -3.11, "PBEsol": -2.68}, "agreement_between_methods": "The three methods agree on the sign. They span 0.43 eV, or 15% of their mean size.", "parts_in_r²SCAN_eV": {"initial_state": -2.9, "screening": 0.02}, "alignment_and_images_included_in_r²SCAN_eV": -0.66, "reference_sites_in_r²SCAN": [{"neighbours": "3 N at 1.81 to 2.23 Å and 4 Ga at 2.29 to 2.66 Å", "Bader_charge_e": 0.0}]}, {"line": "Ga 2p", "atom": "Ga4", "which": "the Ga whose bonds the defect changes most, or one of several such, which is on or near a site of its own, 2.2 Å from the nearest part of the defect", "neighbours_in_r²SCAN": "2 N at 1.86 to 1.90 Å and 1 Ir at 2.19 Å", "Bader_charge_in_r²SCAN_e": 1.22, "against": "the line of Ga in the perfect crystal", "shift_eV": {"r²SCAN": -0.42, "HSE06": -0.43, "PBEsol": -0.4}, "agreement_between_methods": "The three methods agree on the sign. They span 0.03 eV, or 7% of their mean size.", "parts_in_r²SCAN_eV": {"initial_state": -0.03, "screening": -0.39}, "alignment_and_images_included_in_r²SCAN_eV": -0.21, "reference_sites_in_r²SCAN": [{"neighbours": "4 N at 1.95 Å", "Bader_charge_e": 1.61}]}, {"line": "N 1s", "atom": "N2", "which": "the N whose bonds the defect changes most, or one of several such, which is on or near a site of its own, 2.1 Å from the nearest part of the defect", "neighbours_in_r²SCAN": "3 Ga at 1.85 to 1.95 Å and 1 Ir at 2.10 Å", "Bader_charge_in_r²SCAN_e": -1.49, "against": "the line of N in the perfect crystal", "shift_eV": {"r²SCAN": -1.43, "HSE06": -1.44, "PBEsol": -1.33}, "agreement_between_methods": "The three methods agree on the sign. They span 0.11 eV, or 8% of their mean size.", "parts_in_r²SCAN_eV": {"initial_state": -1.2, "screening": -0.23}, "alignment_and_images_included_in_r²SCAN_eV": -0.21, "reference_sites_in_r²SCAN": [{"neighbours": "4 Ga at 1.95 Å", "Bader_charge_e": -1.61}]}], "structure_in_r²SCAN": {"shape": "One Ir lies between the sites, with 3 N at 2.10 to 2.49 Å and 5 Ga at 2.19 to 2.54 Å. Of the host's other atoms, these have drawn apart: N–Ga from 1.95 to 2.93 Å and Ga–N from 1.95 to 2.97 Å.", "largest_force_eV_per_Å": 0.03, "triplet_above_the_closed_shell_at_this_structure_and_k_point_eV": 1.66, "nearest_and_most_shifted_atoms": {"columns": "atom, x, y and z (Å from the defect's middle), Bader charge (e), and initial-state shift (eV; Ga 2p, Ir 4f and N 1s) from its own site in the perfect crystal, or for one of the defect's own atoms from its reference", "rows": ["Ir1 0.000 0.000 0.000 -0.48 -2.90", "N2 0.907 -1.892 -0.076 -1.49 -1.20", "N3 -1.203 1.727 -0.061 -1.50 -1.17", "Ga4 -1.681 -0.950 1.025 +1.22 -0.03", "Ga5 0.488 2.218 0.795 +1.57 -0.62", "Ga6 2.171 -0.680 0.793 +1.57 -0.62", "N7 2.154 1.246 0.048 -1.58 -0.54", "Ga8 0.436 -1.585 -1.922 +1.60 -0.73", "Ga9 -1.163 1.190 -1.913 +1.60 -0.73", "N10 -1.240 -0.700 -2.585 -1.57 -0.56", "Ga11 2.001 1.165 -1.885 +1.61 -0.50", "N12 -1.320 -0.746 2.881 -1.59 -0.18", "N13 2.041 -0.659 -2.573 -1.61 -0.57", "N14 0.441 2.114 -2.567 -1.61 -0.56", "N15 2.022 -0.681 2.735 -1.61 -0.26", "N16 0.407 2.103 2.737 -1.61 -0.26", "Ga17 0.440 -3.494 0.726 +1.60 -0.59", "Ga18 -2.823 2.141 0.734 +1.60 -0.58"]}, "references": {"Ir_i(+1)": "One Ir lies between the sites, with 3 N at 1.81 to 2.23 Å and 4 Ga at 2.29 to 2.66 Å. Of the host's other atoms, these have drawn apart: Ga–N from 1.95 to 2.81 Å and Ga–N from 1.95 to 2.82 Å."}, "primitive_cell_Å": ["3.1839 0.0000 0.0000", "-1.5920 2.7574 0.0000", "0.0000 0.0000 5.1846"], "supercell_matrix": [[3, -1, 1], [-2, -3, 2], [1, -2, -2]], "nearest_image_Å": 12.6}, "run_times": ["r²SCAN relaxation in VASP, with core levels and a triplet's single point, 2 runs (157 atoms): 2,005 to 2,207 s each on 16 vCPUs (AMD EPYC).", "r²SCAN relaxation of the perfect cell in VASP, with core levels (156 atoms): 701 s on 16 vCPUs (AMD EPYC).", "r²SCAN single point in VASP, and its Bader charges in critic2, 3 runs (156 to 157 atoms): 396 to 615 s each on 16 vCPUs (AMD EPYC).", "r²SCAN single points without a core hole and with each, in VASP, from a semilocal warm-up, 4 runs (156 to 157 atoms): 797 to 2,234 s each on 16 vCPUs (AMD EPYC).", "HSE06 single point without a core hole, in VASP, from a semilocal warm-up, 3 runs (156 to 157 atoms): 2,196 to 3,015 s each on 16 vCPUs (AMD EPYC).", "HSE06 single point with a core hole, in VASP, from a semilocal warm-up, 6 runs (156 to 157 atoms): 1,786 to 2,846 s each on 16 vCPUs (AMD EPYC, Intel Xeon).", "PBEsol single points without a core hole and with each, in VASP, from a semilocal warm-up, 4 runs (156 to 157 atoms): 486 to 1,197 s each on 16 vCPUs (AMD EPYC).", "PBEsol single point without a core hole, in VASP, from a semilocal warm-up (156 atoms): 181 s on 16 vCPUs (Intel Xeon)."]}